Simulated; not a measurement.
{"step": "Ru(dmbd)(CO)3* → Ru(CH3C(CH2)C(CH2)CH2)(CO)3* + H*", "covered_by": "H*, 20 in the cell, or 11.8 a nm²", "abbreviations": {"dmbd": "2,3-dimethylbutadiene, C6H10"}, "face": "Ru(10-15)", "about": "Part of a network of reactions for the thermal atomic layer deposition of Ru on itself. The slab was cut from the crystal at rev-vdW-DF2's lattice (a = 2.711, c = 4.276 Å), and is 7.2 Å thick, with its lowest 50% of atoms held. It has narrow (0001) terraces, between steps of both close-packed sorts. In rev-vdW-DF2's tests of this slab with Cl, CO and an adatom, a finer k-mesh than the energies' moved an energy of adsorption by up to 0.01 eV (0.6%), a wider cell (where the site was the same) by 0.01 eV (0.6%), and more held layers by 0.13 eV (7.0%), where the percentages are of those energies' mean size.", "method": "Plane-wave PAW DFT in our DFT code. rev-vdW-DF2 made the structures and vibrations, from starts that learned potentials proposed, and r²SCAN+rVV10, optB88-vdW and RPBE are single points on those structures. optB88-vdW is close kin to rev-vdW-DF2, so their agreement shows little. RPBE has no dispersion, so it binds large fragments too weakly, to the slab and to each other. A star marks what is adsorbed. Energies are electronic, with no zero-point energy unless they say so. PET-MAD ran with D3 dispersion. The slab is Ru100, with its lowest 50 atoms held, in a cell of 1.69 nm² by 25 Å, with a dipole correction. Its k-mesh is 2×2 shifted for structures and 2×2 shifted for energies, which are extrapolated from a Gaussian smearing of 0.2 eV. Each energy had a search for lower electronic states. rev-vdW-DF2's also tested for a magnet, and the other methods have spin only where it found one. In a bond or a structure the slab's atoms are marked (s) and the layer's (l), and z is from the slab's highest atom under the layer alone. Atoms count as bonded within 1.22 times the sum of their covalent radii plus 0.1 Å, and hollows of different stacking aren't told apart. Wavenumbers are with the slab held still, so by the reduced mass the stretch of a bond to one of its atoms is too low, by up to about half where that atom is much the lighter. The layer is held still too, so the stretch of a heavy atom's bond to one of its light atoms can be several times too low. The layer's copies are spectators, and whatever the equation names is added to them. Every structure has that same count, which stay whole on the slab but are arranged anew, and its energy is taken against the layer alone, as its own search arranged it, which needn't be the lowest way. What is added can squeeze the spectators into the rest of a small cell, which can cost more than on a wide face at this coverage. Only a metal atom that is added, bare or in a complex, may bond to spectators, and not if one of its ligands is their like. Any other bond to one counts as another species, and so as another step. Whether such a layer would form, or last at a process's temperature, isn't tested here. Each reactant and product is at its lowest found, in a cell of its own with the whole layer. But Ru(dmbd)(CO)3* was sought by landing the free molecule, so a lower form may lie behind a barrier. A path may pass through such a form, and the values still count from the given one.", "the_layer_alone_in_rev-vdW-DF2": {"copies_by_their_bonds": {"H to 3 Ru": 10, "H to 2 Ru": 10}}, "search": "The learned potential PET-MAD began 18 scans and 40 guesses with the bonds half made, tried tops in 64 further arrangements of the spectators, and refined the lowest. A further search put DFT's top on the clean face among the spectators. DFT tried only the lowest few paths, and a lower one may exist. Moves between sites, of the spectators too, are taken to be faster than the step.", "known_errors": ["Against 15 barriers of small molecules on Ru, Rh, Ir and NiAl, derived from measurements (three are those of functionals that match molecular beams, one of them RPBE), the mean absolute error was 0.41 eV (46% of the mean size) in rev-vdW-DF2, 0.50 (55%) in r²SCAN+rVV10, 0.35 (39%) in optB88-vdW and 0.16 (18%) in RPBE. On average rev-vdW-DF2 put the 7 from the gas 0.56 eV (77%) too low, the 5 splittings on the surface 0.29 eV (31%) too low and the 3 recombinations 0.28 eV (22%) too high. In rev-vdW-DF2, 29 differences between them of over 0.2 eV (0.87 on average) were 58% off, and 86% had the right sign. So rev-vdW-DF2 missed our pass mark (0.2 eV and 25%, with differences under 50% off and 85% right in sign). RPBE met it. Trends between faces are barely tested. No measured case had a halogen, a precursor or a large ligand, or was on Mo or a silicide.", "In all 26 whole reactions that were checked against tabulated enthalpies (of metal halides, carbonyls and RuO₄), all four methods put the way from the gaseous precursor to the film too far uphill, by a mean 1.6 to 1.9 eV a molecule (47% to 57% of the mean size). Their spread doesn't show this error, and how it's shared among the steps is unknown.", "That check is of clean faces. Among spectators only two values were checked, water's binding among O on Ru and CO's barrier to burning among O on Rh (with 0.44 of a layer, against the measured 0.5), and the mean absolute error was 0.18 eV (20% of the mean size) in rev-vdW-DF2, 0.33 (37%) in r²SCAN+rVV10, 0.18 (21%) in optB88-vdW and 0.27 (30%) in RPBE. These are too few for a pass.", "A lower arrangement may exist. A fragment that is no step's reactant has seldom had such a start.", "Of 161 random states and tops on covered faces, a search twice as long from another seed found one lower by over 0.1 eV for 29 (18%), by 1.12 eV at most, and only a higher one for 25. It found one for 1 of the 2 that had none.", "In 14 random cases with no spin in the narrower cells, VASP's r²SCAN+rVV10 gave the saddles' heights over their two ends within 0.008 eV of this program's on average (1.0% of their mean size), and 0.04 eV at worst."], "outcome": "The top is a saddle that was converged on DFT's forces, with a negative curvature along its mode. DFT relaxations from its two sides gave the structures before and after it. Those could stop at 0.05 eV/Å, so either may be a shelf and no true minimum.", "top_above_the_reactants_eV": {"covered": {"rev-vdW-DF2": 1.53, "r²SCAN+rVV10": 1.61, "optB88-vdW": 1.71, "RPBE": 1.86, "range": "0.33 eV, 20% of their mean size (0.18 eV without RPBE)"}, "clean": {"rev-vdW-DF2": 0.42, "r²SCAN+rVV10": 0.39, "optB88-vdW": 0.55, "RPBE": 0.64}}, "top_above_the_free_molecule_eV": {"covered": {"rev-vdW-DF2": -1.28, "r²SCAN+rVV10": -1.86, "optB88-vdW": -0.75, "RPBE": 2.38, "range": "4.24 eV, 270% of their mean size (1.11 eV without RPBE)", "signs": "differ, but only by RPBE's"}, "clean": {"rev-vdW-DF2": -4.43, "r²SCAN+rVV10": -5.2, "optB88-vdW": -4.12, "RPBE": -1.25}}, "rise_of_the_top_from_the_clean_face_eV": {"rev-vdW-DF2": 3.15, "r²SCAN+rVV10": 3.35, "optB88-vdW": 3.37, "RPBE": 3.63, "range": "0.48 eV, 14% of their mean size (0.22 eV without RPBE)", "signs": "agree"}, "entrance": "PET-MAD pressed the molecule through the layer onto the slab and lifted it off in several ways, and DFT relaxed only the highest point of the lowest one or two, with the height of its centre held and springs that keep its bonds from stretching far, which can raise it. A point whose layer then moved by over 0.8 Å is passed over, so the easiest way in may be lower. It lay 3.4 Å from the slab, and at -0.41 eV against the free molecule in rev-vdW-DF2. So no clear barrier over the gas was seen, but the potential may hide one further in.", "rates": {"about": "By transition-state theory, at kT/h over the highest in free energy of the top and the two sides, with no tunnelling, diffusion or count of equivalent paths. Where two fragments meet, a constant is per site, and is to be multiplied by both coverages. The adsorbate's atoms vibrate harmonically on a rigid slab, with imaginary modes and those under 50 cm⁻¹ raised to that, which understates the entropy of what is loosely bound. They leave out the layer's own vibrations and the entropy of its arrangements. The products apart have no energy here, so no rise to them is counted.", "°C": [200, 300, 400], "forward": {"rev-vdW-DF2_zero_point_change_to_the_top_eV": -0.17, "rev-vdW-DF2_prefactor_over_the_top_at_300_°C_per_s": "6.3e+11", "log10_rate_constant_per_s": {"rev-vdW-DF2": [-2.7, -0.2, 1.6], "r²SCAN+rVV10": [-3.6, -0.9, 1.0], "optB88-vdW": [-4.6, -1.7, 0.3], "RPBE": [-6.2, -3.1, -0.8], "range": [3.5, 2.9, 2.4], "range_without_RPBE": [1.9, 1.5, 1.3]}}, "from_the_gas": {"about": "Of an ideal gas that is trapped at every collision, and then either leaves or takes this step, on 15 sites a nm². It assumes a free way to where the path begins, which may be a ready hole in the layer, so the real chance may be orders of magnitude lower.", "collisions_per_site_and_s_at_10_Pa": [4900.0, 4500.0, 4100.0], "log10_chance_per_collision_if_the_way_in_is_free": {"rev-vdW-DF2": [0.0, 0.0, 0.0], "r²SCAN+rVV10": [0.0, 0.0, 0.0], "optB88-vdW": [0.0, -0.6, -1.6], "RPBE": [-32.2, -28.1, -25.1], "range": [32.2, 28.1, 25.1], "range_without_RPBE": [0.0, 0.6, 1.6]}}}, "in_rev-vdW-DF2": {"apart": {"Ru(dmbd)(CO)3*": "Ru to 5 Ru; C to 2 Ru (×2); C to 1 Ru (×2); O to 1 Ru (×2)", "H*": "H to 2 Ru"}, "along_the_path": {"before": {"eV_against_the_top_on_the_structures_mesh": -0.77, "parting_C6–H7_Å": 1.1, "bonded": "Ru to 5 Ru; C to 2 Ru (×3); H to 1 Ru; O to 2 Ru; C to 3 Ru; O to 1 Ru"}, "top": {"eV_against_the_top_on_the_structures_mesh": 0.0, "parting_C6–H7_Å": 1.56, "bonded": "Ru to 5 Ru; C to 2 Ru; H to 1 Ru (×2); C to 1 Ru (×3); O to 1 Ru (×2); C to 3 Ru"}, "after": {"eV_against_the_top_on_the_structures_mesh": -0.52, "parting_C6–H7_Å": 2.39, "bonded": "Ru to 5 Ru; C to 2 Ru; H to 1 Ru; C to 1 Ru (×3); H to 3 Ru; O to 1 Ru (×2); C to 3 Ru"}}, "at_the_top": {"bonds_to_the_slab_Å": {"Ru1–Ru(s)": [2.69, 2.8, 2.84, 2.88, 2.92], "C2–Ru(s)": [2.16, 2.33], "H3–Ru(s)": [1.88], "C6–Ru(s)": [2.31], "H7–Ru(s)": [1.68], "C18–Ru(s)": [2.0], "O19–Ru(s)": [2.25], "C20–Ru(s)": [2.07, 2.35, 2.38], "O21–Ru(s)": [2.19], "C22–Ru(s)": [1.95]}, "own_bonds_Å": {"C2–H3": 1.17, "Ru1–C5": 2.31, "C2–C5": 1.49, "C5–C6": 1.48, "Ru1–C10": 2.24, "C5–C10": 1.46, "Ru1–C11": 2.27, "C10–C11": 1.41, "C10–C14": 1.51, "Ru1–C18": 2.02, "C18–O19": 1.22, "Ru1–C20": 2.08, "C20–O21": 1.24, "Ru1–C22": 2.25, "C22–O23": 1.18}, "bader_charge_e": -1.27, "bader_charges_e": {"Ru1": 0.52, "C2": -0.23, "C5": -0.07, "C6": -0.15, "C10": -0.05, "C11": -0.11, "C14": 0.04, "C18": 0.56, "O19": -1.1, "C20": 0.42, "O21": -1.08, "C22": 0.75, "O23": -1.1}, "work_function_eV": {"the_layer_alone": 5.53, "with_it": 4.84}, "wavenumbers_cm-1": "963i 70 98 103 110 128 146 159 164 183 188 220 238 272 291 314 318 331 343 349 377 379 392 400 422 433 438 453 466 489 508 533 556 604 689 697 760 820 890 962 970 980 1011 1016 1090 1143 1181 1205 1306 1346 1370 1388 1424 1435 1443 1447 1489 1538 1801 1803 2234 2939 2945 2957 3009 3036 3058 3077 3150", "to_the_nearest_spectators_Å": ["H3–H(l) 2.12", "O21–H(l) 2.31", "H8–H(l) 2.37"], "structure_Å": "Ru1 0.00 0.00 0.99; C2 -2.54 -1.56 1.46; H3 -3.16 -2.51 1.76; H4 -3.05 -0.76 2.01; C5 -1.14 -1.79 1.89; C6 -0.59 -3.13 1.54; H7 0.36 -3.36 0.32; H8 -1.28 -3.94 1.79; H9 0.36 -3.35 2.03; C10 -0.51 -0.99 2.94; C11 -0.89 0.36 3.05; H12 -1.90 0.71 2.84; H13 -0.33 0.98 3.75; C14 0.47 -1.54 3.94; H15 1.20 -0.76 4.23; H16 1.02 -2.42 3.61; H17 -0.10 -1.81 4.84; C18 1.63 -1.17 1.14; O19 2.22 -2.12 1.65; C20 -1.68 1.11 0.49; O21 -2.58 1.67 1.13; C22 1.37 1.61 1.75; O23 1.86 1.69 2.82; Ru(s) -0.94 1.33 -1.43; Ru(s) 0.38 -1.03 -1.58; Ru(s) -2.22 -0.94 -0.59; Ru(s) 1.11 2.41 -0.01; Ru(s) 2.41 0.10 -0.19; Ru(s) -3.53 -3.10 0.01; Ru(s) -0.95 -3.32 -0.73; Ru(s) 3.60 -2.30 -0.10; Ru(s) -3.61 1.51 -0.80; H(l) -3.22 -4.52 1.06; H(l) -3.28 3.47 -0.12; H(l) -0.57 -5.97 0.77"}}, "notes": ["The two faces' tops are bound in unlike ways, so their difference includes a change of path.", "In RPBE the reactant lies above the free molecule at this structure, so barriers and rates from that state mean little there."], "doubts": ["Some of these results are doubtful; see the notes after them."], "notes_on_the_results": {"doubts": ["In rev-vdW-DF2 2 of 6 starts of Ru(dmbd)(CO)3* didn't stay as they were. The lowest of those became Ru(dmbd)(CO)2* + CO*, 0.41 eV above the given state, which may be short-lived.", "On PET-MAD 6 of 56 starts of Ru(dmbd)(CO)3* broke up, so it may split where it reaches the slab, as most of those starts put it in a ready hole in the layer. Its state is only the lowest that stayed whole.", "On PET-MAD 18 of 112 starts of Ru(dmbd)(CO)3* on the clean face broke up, so it may split as it lands. Its state is only the lowest that stayed whole."]}, "run_times": ["a search for a fragment's layers with the learned potential PET-MAD (140 atoms): 1,670 s on 16 vCPUs (AMD EPYC).", "anneals by molecular dynamics, and relaxations with a learned potential, and not DFT (120 atoms): 63 s on one shared H100.", "relaxations with a learned potential, and not DFT (120 atoms): 1 s on one shared H100.", "rev-vdW-DF2 relaxation of a slab in our DFT code, 4 runs (120 atoms): 158 to 213 s each on 16 vCPUs (AMD EPYC).", "rev-vdW-DF2 single point on a slab in our DFT code, with a search for lower electronic states, 4 runs (120 to 143 atoms): 68 to 840 s each on 16 vCPUs (AMD EPYC).", "a search for a fragment's poses with the learned potential PET-MAD (123 atoms): 3,363 s on 16 vCPUs (Intel Xeon).", "a search for a step's saddles with the learned potential PET-MAD, 3 runs (123 to 143 atoms): 554 to 4,043 s each on 16 vCPUs (AMD EPYC, Intel Xeon).", "a search for a fragment's poses among spectators with the learned potential PET-MAD (143 atoms): 2,084 s on 16 vCPUs (Intel Xeon).", "rev-vdW-DF2 search for a saddle and its ends in our DFT code, with the learned potential PET-MAD choosing the steps (143 atoms): 14,640 s on 16 vCPUs (Intel Xeon).", "r²SCAN+rVV10 single point on a slab in our DFT code, with a search for lower electronic states, 2 runs (120 to 143 atoms): 395 to 761 s each on 16 vCPUs (AMD EPYC, Intel Xeon).", "optB88-vdW single point on a slab in our DFT code, with a search for lower electronic states, 2 runs (120 to 143 atoms): 85 to 168 s each on 16 vCPUs (AMD EPYC, Intel Xeon).", "RPBE single point on a slab in our DFT code, with a search for lower electronic states, 2 runs (120 to 143 atoms): 63 to 88 s each on 16 vCPUs (AMD EPYC, Intel Xeon).", "rev-vdW-DF2 force constants of an adsorbate by finite differences in our DFT code, 4 runs (143 atoms): 1,545 to 2,382 s each on 16 vCPUs (Intel Xeon)."]}